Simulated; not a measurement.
{"formula": "Ca2Ti3O8", "space_group": "C2/m", "property": "elastic stiffness", "method": {"name": "r²SCAN, from the stresses under strains of about 1% with the atoms relaxed, at 0 K", "program": "dft", "known_error": "In our tests of r²SCAN on semiconductors and insulators without moments, the bulk modulus was typically 6% from the measured one (167 crystals), and the shear modulus 4%, mostly too high (57)."}, "notes": ["The constants are the independent ones, in Voigt's notation, with x along a and y in the plane of a and b.", "The first three moduli are a polycrystal's, as Hill's means of Reuss's and Voigt's bounds, and they give the sound speeds and the Debye temperature. The hydrostatic bulk modulus is a single crystal's, in the limit of zero pressure. The minimum conductivity is Cahill's estimate of what vibrations alone would carry in the same solid fully disordered, at high temperature, and isn't the crystal's.", "An elastically stable crystal can still have unstable vibrations.", "The remaining notes are on the crystal's structure and ground state.", "In a wide-gap oxide of Ti, V, Nb, Ta, Mo or W, the gap in r²SCAN is typically 0 to 15% below the measured edge of absorption, by our tests."], "values": {"bulk_modulus_GPa": 141, "shear_modulus_GPa": 57.8, "young_modulus_GPa": 153, "poisson_ratio": 0.32, "elastically_stable": true, "elastic_constants_GPa": {"C11": 211, "C12": 65.3, "C13": 94.1, "C22": 254, "C23": 127, "C33": 248, "C44": 65.1, "C55": 73.2, "C66": 30.6, "C15": 0.0, "C25": 0.9, "C35": -25.0, "C46": -4.1}, "density_g_per_cm3": 3.65, "hydrostatic_bulk_modulus_GPa": 138, "bulk_modulus_bounds_GPa": [138, 143], "shear_modulus_bounds_GPa": [53.5, 62.2], "universal_anisotropy_index": 0.84, "bulk_over_shear_modulus": 2.43, "young_moduli_along_x_y_z_GPa": [173, 184, 156], "linear_compressibilities_along_x_y_z_per_TPa": [3.29, 2.25, 1.69], "longitudinal_sound_speed_km_per_s": 7.72, "transverse_sound_speed_km_per_s": 3.98, "mean_sound_speed_km_per_s": 4.45, "debye_temperature_K": 575, "minimum_lattice_thermal_conductivity_W_per_m_K": 1.6}, "structure": {"cell": {"a": 11.133, "b": 6.07, "c": 5.05, "beta": 110.51}, "sites": [["Ca", "4i", 0.2747, 0, 0.8383], ["Ti", "2a", 0, 0, 0], ["Ti", "4h", 0, 0.2662, 0.5], ["O", "4i", 0.0995, 0, 0.4054], ["O", "4i", 0.3965, 0, 0.548], ["O", "8j", 0.1037, 0.2201, 0.8932]], "relaxed_in": "r²SCAN", "starting_structure": "a calculated one from the Materials Project"}, "ground_state": {"method": "r²SCAN", "program": "dft", "energy_above_hull_meV_per_atom": 9, "magnetic_order": "none"}, "run_times": {"this_property": ["r²SCAN relaxation in a fixed cell for the elastic constants, 9 runs (13 atoms, 135 k-points): from 6 s (2 steps) to 35 s (8 steps) on 16 vCPUs, summing to 3.1 min."]}}